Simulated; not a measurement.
{"formula": "KAsO2", "space_group": "Pbcm", "property": "effective masses", "method": {"name": "r²SCAN without spin–orbit coupling or phonons, as the bare bands' conductivity masses, averaged over each edge's carriers at 300 K", "program": "The DFT code and BoltzTraP2 26.3.1", "known_error": "We have no test on bands as narrow as its holes', whose masses depend strongly on the functional, and whose real carriers often hop as small polarons, while in our tests the electrons' masses of 12 semiconductors were 8% off HSE06's."}, "notes": ["A carrier's mass is the harmonic mean over directions.", "The distance to the next band is the least at one k-point, among the states within 0.1 eV of the edge.", "Coordinates of k are in the reciprocal axes of the conventional cell.", "The remaining notes are on the crystal's structure and ground state.", "The gap in r²SCAN is typically 20 to 30% too narrow, by our tests."], "structure": {"cell": {"a": 7.189, "b": 7.434, "c": 5.393}, "sites": [["K", "4d", 0.1351, 0.0947, 0.25], ["As", "4d", 0.3535, 0.6245, 0.25], ["O", "4c", 0.765, 0.25, 0], ["O", "4d", 0.2133, 0.4423, 0.25]], "relaxed_in": "r²SCAN", "starting_structure": "a measured one from the Crystallography Open Database"}, "values": {"electron_mass_mₑ": 2.3, "electron_masses_by_direction_mₑ": {"along c": 1.7, "along b": 2.3, "along a": 3.8}, "electron_density_of_states_mass_mₑ": 3.6, "effective_density_of_conduction_states_at_300_K_per_cm3": 1.7e+20, "conduction_bottom_at": "zone-boundary point k = (0.5, 0, 0)", "distance_to_the_next_conduction_band_eV": 0.0, "hole_mass_mₑ": 7.2, "hole_masses_by_direction_mₑ": {"along b": 6.6, "along a": 7.2, "along c": 8.0}, "hole_density_of_states_mass_mₑ": 11, "effective_density_of_valence_states_at_300_K_per_cm3": 8.8e+20, "valence_top_at": "near k = (0.5, 0.01, 0.43)", "distance_to_the_next_valence_band_eV": 0.0}, "ground_state": {"method": "r²SCAN", "program": "dft", "energy_above_hull_meV_per_atom": 0, "magnetic_order": "none"}, "run_times": {"this_property": ["r²SCAN single point with band energies, 5 runs (16 atoms, 54 k-points): from 7 s (bands at 45 k-points) to 16 s (bands at 258 k-points) on 16 vCPUs (AMD EPYC), summing to 62 s.", "r²SCAN single point with band energies (16 atoms, 54 k-points, bands at 1 k-point): 9 s on 4 vCPUs (AMD EPYC).", "BoltzTraP2, band interpolation and Boltzmann transport (16 atoms, 8 bands, 534 irreducible k-points): 4 s on 4 vCPUs (AMD EPYC).", "Together these used 17 vCPU-minutes."]}}